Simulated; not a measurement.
{"formula": "MgHfSn2", "space_group": "R-3m", "property": "electric field gradients and quadrupole couplings", "method": {"name": "r²SCAN", "program": "dft", "known_error": "In our tests on 74 crystals, 83 quadrupole couplings of various elements lay typically 10% from the measured ones, and within 25% four times in five, though small ones can be far off."}, "notes": ["The gradients are for atoms at rest. Vzz is the tensor's principal value of largest size. A coupling is the size of eQVzz/h, for the isotope's tabulated quadrupole moment Q (Stone, IAEA, INDC(NDS)-0833, 2021).", "Spin–orbit coupling is left out, which can move the gradients at and beside Hf and Sn. In our tests it moved some heavy elements' by next to nothing, and Bi's in Bi₂Se₃ by over half."], "caution": "Some of these results are doubtful; see the notes after them.", "values": {"sites": {"Mg": {"Vzz_1e21_V_per_m2": -0.67, "asymmetry": 0.0, "Vzz_axis": "along c", "isotope": "25Mg", "quadrupole_coupling_size_MHz": 3.23, "highest_NQR_line_MHz": 0.969}, "Hf": {"Vzz_1e21_V_per_m2": 9.56, "asymmetry": 0.0, "isotope": "177Hf", "quadrupole_coupling_size_MHz": 779, "highest_NQR_line_MHz": 167}, "Sn": {"Vzz_1e21_V_per_m2": -22.7, "asymmetry": 0.0}}}, "structure": {"cell": {"a": 3.333, "c": 28.289}, "sites": [["Mg", "3a", 0, 0, 0], ["Hf", "3b", 0, 0, 0.5], ["Sn", "6c", 0, 0, 0.2503]], "relaxed_in": "r²SCAN", "starting_structure": "a calculated one from the Alexandria database"}, "ground_state": {"method": "r²SCAN", "program": "dft", "energy_above_hull_meV_per_atom": 143, "magnetic_order": "none"}, "notes_on_the_results": {"notes": ["At Hf and Sn, a coarser mesh of k-points may change the gradient by up to a quarter, or by 0.04 × 10²¹ V/m² where it is small."]}, "run_times": {"this_property": ["r²SCAN single point with electric field gradients (4 atoms, 12,250 k-points): 30 s on 16 vCPUs (Intel Xeon).", "r²SCAN single point with electric field gradients (4 atoms, 4,563 k-points): 30 s on 4 vCPUs (AMD EPYC).", "Together these used 10 vCPU-minutes."]}}